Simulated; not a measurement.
{"formula": "Pu2O2S", "space_group": "P-3m1", "property": "electric field gradients and quadrupole couplings", "method": {"name": "r²SCAN", "program": "dft", "known_error": "In our tests on 74 crystals, none a known magnet or with a U, 83 quadrupole couplings lay typically 10% from the measured ones, but small ones can be far off, and in four salts with nearly degenerate d orbitals Fe's Mössbauer splittings were mostly 1.6 to 3 times too large."}, "notes": ["The gradients are for atoms at rest. Vzz is the tensor's principal value of largest size. A coupling is the size of eQVzz/h, for the isotope's tabulated quadrupole moment Q (Stone, IAEA, INDC(NDS)-0833, 2021).", "Spin–orbit coupling is left out, which can move the gradients at and beside Pu. In our tests it moved some heavy elements' by next to nothing, and Bi's in Bi₂Se₃ by over half.", "The remaining notes are on the crystal's structure and ground state.", "A partly filled 5f shell has several states in r²SCAN, and a calculation can end in one that is up to 0.1 eV per atom above the lowest, with another gap and another ranking of the magnetic orders.", "r²SCAN puts the filled 5f levels of plutonium too high and the empty ones too low, so the real gap may be much wider than r²SCAN's, as it was by 1.5 to 2 eV in our tests of three dioxides.", "The ground state's two gaps alone don't show whether spin–orbit coupling has inverted the bands.", "With spin–orbit coupling a gap in r²SCAN is usually too narrow, unless the bands are inverted, so it needn't be nearer the real one than the gap without.", "r²SCAN can choose the wrong magnetic order, or give one to a crystal that really has none."], "caution": "The crystal's structure or ground state is in some doubt; see the notes after the results.", "values": {"sites": {"Pu": {"Vzz_1e21_V_per_m2": null}, "O": {"Vzz_1e21_V_per_m2": -0.86, "asymmetry": 0.42, "isotope": "17O", "quadrupole_coupling_size_MHz": 0.535, "highest_NQR_line_MHz": 0.155}, "S": {"Vzz_1e21_V_per_m2": 2.19, "asymmetry": 0.01, "isotope": "33S", "quadrupole_coupling_size_MHz": 3.67, "highest_NQR_line_MHz": 1.84}}}, "structure": {"cell": {"a": 3.917, "c": 6.78}, "sites": [["Pu", "2d", "1/3", "2/3", 0.2791], ["O", "2d", "1/3", "2/3", 0.6251], ["S", "1a", 0, 0, 0]], "relaxed_in": "r²SCAN", "starting_structure": "a measured one from the Crystallography Open Database"}, "ground_state": {"method": "r²SCAN", "program": "dft", "energy_above_hull_meV_per_atom": 0, "magnetic_order": "antiferromagnetic"}, "notes_on_the_results": {"notes": ["In 10²¹ V/m², Vzz comes out as +16.9 (asymmetry 0.55) at Pu. That isn't given as a value, since the f shell may be partly filled, and this calculation can't be relied on for which of its orbitals are filled.", "By Löwdin's projections, O's p orbital along the axis of Vzz holds 1.63 electrons, and the two across it 1.61 each on average. These counts move charge from anions to cations, so they compare only between sites with like neighbours, and to about 0.03 electron. In our tests an imbalance of under 0.2 electron followed the gradient poorly.", "The gradients are those of the magnetic state, whose order, uneven filling of the orbitals or slight distortion can give a site a gradient or an asymmetry that the structure's symmetry forbids. Where it makes a site's atoms differ, the largest is given. Vzz runs from −0.86 to −0.81 at O, from +13.8 to +16.9 at Pu and from +2.10 to +2.19 at S. An NQR line leaves out the hyperfine field of that order, which would split it.", "The remaining notes are on the crystal's structure and ground state.", "The ground state's moments on plutonium are the spins alone, without the orbital moments that spin–orbit coupling brings. The real moments on plutonium, and their order, may be quite different, or they may vanish.", "In its magnetic order, a distortion strains the crystal by up to 0.2% and shifts atoms by up to 0.05 Å, which is averaged out in the structure that is given."]}, "run_times": {"this_property": ["r²SCAN single point with electric field gradients (20 atoms, 384 k-points, spin-polarised): 8.5 min on 32 vCPUs (AMD EPYC).", "r²SCAN single point (20 atoms, 384 k-points, spin-polarised): 8.8 min on 32 vCPUs (AMD EPYC).", "Together these used 9.2 vCPU-hours."]}}